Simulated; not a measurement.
{"formula": "AgBr", "space_group": "Fm-3m", "property": "each d shell's own U and V, and the gap and moments with them", "method": {"name": "linear response for U and V in r²SCAN, starting from the crystal as relaxed in r²SCAN", "program": "dft", "settings": {"element": "Ag"}, "run_in": "r²SCAN+U+V", "as_run": ["Linear response in the DFT code, in r²SCAN, gives this crystal no U. Ag has a full d shell, with every orbital at least 99% filled, and a full shell barely responds to a shift of its levels, so that a U from it would mean nothing."], "in_general": "U, the repulsion within a d shell, and V, that with the ligands' p shells, come from their occupations' response to shifted levels, self-consistently in r²SCAN, on the ground state's structure and magnetic order. A U belongs to its functional and orbitals, here the 2+ ions'. Gaps missed measured ones by 0.4 eV on average in chlorides, bromides and chalcogenides, and 1 in oxides. MnF₂'s is over 3 eV too narrow. The DFT code calculates the states, their responses and each U and V. Our own scripts take means, gaps and orbitals' shares from its outputs, and the middle of any V that it gives only as a range."}, "structure": {"cell": {"a": 5.785}, "sites": [["Ag", "4a", 0, 0, 0], ["Br", "4b", 0.5, 0.5, 0.5]], "relaxed_in": "r²SCAN", "starting_structure": "a measured one from the Crystallography Open Database"}, "values": {"mean_U_by_linear_response_in_r²SCAN_in_eV": null, "mean_V_to_the_ligands_by_linear_response_in_r²SCAN_in_eV": null, "band_gap_by_r²SCAN+U+V_in_eV": null, "band_gap_by_r²SCAN+U_with_its_own_U_and_no_V_in_eV": null, "largest_moment_of_an_atom_by_r²SCAN+U+V_in_μB": null}, "notes_on_the_results": {"notes": ["Linear response in the DFT code, in r²SCAN, gives this crystal no U. Ag has a full d shell, with every orbital at least 99% filled, and a full shell barely responds to a shift of its levels, so that a U from it would mean nothing."]}, "run_times": {"this_calculation": ["r²SCAN+U+V ground state (2 atoms, 3×3×3 k-mesh): 2 s on 4 vCPUs (Intel Xeon)."]}}